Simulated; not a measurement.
{"formula": "Bi5Ga2O12", "space_group": "C2/m", "property": "relaxed structure and formation energy", "method": {"name": "r²SCAN", "program": "dft", "known_error": "On oxides and halides in our tests, it missed measured formation enthalpies by 0.07 eV per atom and volumes by 1% on average. Its competing phases and elements may have used one too. Put on one zero, their energies agreed within 0.13 meV per atom in nine of ten, but about one magnetic run in fifty ended in another state."}, "notes": ["A learned potential took the relaxation's first steps, and DFT finished it. No distortion of lower symmetry was looked for, except any that an order of spins or orbitals brings, so the crystal may be unstable against one.", "The values with spin–orbit coupling rest on a further run, with no atom moved and the spins started along c. All the others leave it out. In our tests on four compounds of Pb, formation energies lay 0.12 eV per atom below measured enthalpies on average without the coupling, and 0.03 below with it.", "The hull is built from a list of measured and predicted phases of these elements, in the same method. Most of those were relaxed by a learned potential and then loosely by DFT, which in a few left the potential's cell as it was.", "Without spin–orbit coupling, which lowers free atoms of Tl, Pb, Bi and Po, the cohesive energy is too high.", "The states at the Fermi level are averaged over about 0.1 eV.", "A label such as Bi1 counts that element's sites, in the structure's order.", "No start had opposed spins.", "The formation energy is relative to rhombohedral Bi, α-Ga and O₂ molecules.", "Our list of phases has no other structure of this formula, so none was compared.", "Without a U, r²SCAN can turn an insulating oxide or halide with moments into a metal.", "r²SCAN can give a metal moments that are too large, or that the real one lacks, and can choose the wrong order."], "caution": "Some of these results are doubtful; see the notes after them.", "structure": {"cell": {"a": 12.502, "b": 6.081, "c": 7.065, "beta": 107.21}, "sites": [["Bi", "2a", 0, 0, 0], ["Bi", "4i", 0.3152, 0, 0.6605], ["Bi", "4i", 0.3177, 0, 0.1504], ["Ga", "4h", 0, 0.2355, 0.5], ["O", "4i", -0.0005, 0, 0.3105], ["O", "4i", 0.5002, 0, 0.6862], ["O", "8j", 0.1309, 0.235, 0.0679], ["O", "8j", 0.1636, 0.2719, 0.5862]], "relaxed_in": "r²SCAN", "before_relaxation": {"source": "a calculated one from the Alexandria database", "space_group": "C2/m", "cell": {"a": 12.586, "b": 6.148, "c": 7.183, "beta": 106.83}, "sites": [["Bi", "2a", 0, 0, 0], ["Bi", "4i", 0.3128, 0, 0.6583], ["Bi", "4i", 0.3168, 0, 0.1501], ["Ga", "4h", 0, 0.2375, 0.5], ["O", "4i", 0.0019, 0, 0.3128], ["O", "4i", 0.4996, 0, 0.6854], ["O", "8j", 0.1349, 0.2349, 0.0642], ["O", "8j", 0.1648, 0.2715, 0.5875]]}}, "values": {"formation_energy_eV_per_atom": -1.359, "energy_above_hull_meV_per_atom": 61, "cohesive_energy_eV_per_atom": 4.05, "band_gap_eV": 0.0, "states_at_fermi_level_per_eV_per_atom": 0.33, "unenhanced_sommerfeld_coefficient_mJ_per_K2_per_mol_of_atoms": 0.78, "density_g_per_cm3": 8.91, "volume_Å3_per_atom": 13.5, "magnetic_order": "ferromagnetic", "kind_of_order_is_decided_in_this_method": false, "net_moment_μB_per_formula_unit": 0.97, "formation_energy_with_spin_orbit_eV_per_atom": -1.229, "band_gap_with_spin_orbit_eV": 0.0, "states_at_fermi_level_with_spin_orbit_per_eV_per_atom": 0.34, "dimensions_of_bonding": 3, "is_polar": false, "nearest_neighbours_Å": {"Ga–O": 1.96, "Bi–O": 2.12}, "neighbours": {"Bi1": "6 O (4 at 2.12 and 2 at 2.20 Å) [BiO₆ octahedron, angles 85 to 95°]", "Bi2": "7 O at 2.27 to 2.45 Å", "Bi3": "7 O at 2.23 to 2.65 Å", "Ga": "6 O (2 at 1.96, 2 at 1.97 and 2 at 2.08 Å) [GaO₆ octahedron, angles 79 to 98°]", "O1": "2 Ga at 1.96 Å (94° apart) and 1 Bi at 2.20 Å", "O2": "2 Ga at 2.08 Å and 2 Bi at 2.23 and 2.27 Å", "O3": "4 Bi (1 at 2.12, 2 at 2.44 and 1 at 2.65 Å)", "O4": "1 Ga at 1.97 Å and 3 Bi (1 at 2.28, 1 at 2.30 and 1 at 2.45 Å)"}, "shortest_distances_of_other_pairs_Å": {"Ga–Ga": 2.86, "Bi–Ga": 3.25, "Bi–Bi": 3.45}, "lowest_mixture_of_other_formulas": [{"formula": "Bi2Ga4O9", "space_group": "Pbam", "share_of_atoms": 0.395, "formation_energy_eV_per_atom": -1.841, "structure_is_from": "the Materials Project"}, {"formula": "BiO2", "space_group": "C2/c", "share_of_atoms": 0.316, "formation_energy_eV_per_atom": -1.1, "structure_is_from": "the Materials Project"}, {"formula": "Bi4O7", "space_group": "P-1", "share_of_atoms": 0.289, "formation_energy_eV_per_atom": -1.197, "structure_is_from": "the Materials Project"}], "energy_above_that_mixture_meV_per_atom": 61}, "notes_on_the_results": {"notes": ["The relaxed crystal is itself among the listed phases, one from Alexandria.", "The magnetic order is undecided, since the lowest states are too close to rank with confidence.", "By the formula's charges, its Bi has a partly filled s shell, so in the real crystal those ions may split into two valences, and have no moments. In our tests the lowest forms of BaBiO₃, SrBiO₃ and BiO₂ had two Bi sites and no moments."]}, "run_times": {"relaxation_and_ground_state": ["The learned potential PET-MAD, first guess at the structure, which DFT may not use (19 atoms): 18 s on 4 vCPUs (Intel Xeon).", "r²SCAN single point, 2 runs (19 atoms): 13 s (75 k-points, light settings) and 20 s (48 k-points, spin-polarised) on 4 vCPUs (AMD EPYC).", "r²SCAN single point, 4 runs (19 atoms): from 8 s (75 k-points, spin-polarised, light settings) to 23 s (336 k-points, spin-polarised) on 16 vCPUs (AMD EPYC), summing to 54 s.", "r²SCAN relaxation, 2 runs (19 atoms, 144 k-points, 8 steps): 22 s and 24 s (spin-polarised) on 16 vCPUs (AMD EPYC).", "r²SCAN single point with band energies, 3 runs (19 atoms, 336 k-points, spin-polarised): from 25 s (bands at 17 k-points) to 69 s (bands at 296 k-points) on 16 vCPUs (AMD EPYC), summing to 2.1 min.", "r²SCAN single point with density of states (19 atoms, 75 k-points, 600-point k-mesh for the density of states, spin-polarised): 26 s on 16 vCPUs (AMD EPYC).", "r²SCAN+SOC single point with density of states (19 atoms, 75 k-points, 600-point k-mesh for the density of states): 5.4 min on 16 vCPUs (AMD EPYC).", "Together these used 2.6 vCPU-hours."]}}